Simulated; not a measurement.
{"formula": "Hf2Ni2Cu", "space_group": "Immm", "property": "relaxed structure and formation energy", "method": {"name": "r²SCAN", "program": "dft", "known_error": "On alloys and other crystals with few anions or none in our tests, it missed measured formation enthalpies by 0.05 eV per atom and volumes by 1.5% on average. Its competing phases and elements may have used any of our builds. Put on one zero, their energies agreed within 0.13 meV per atom in nine of ten, but about one magnetic run in fifty ended in another state."}, "notes": ["A learned potential took the relaxation's first steps, and DFT finished it. No distortion of lower symmetry was looked for, except any that an order of spins or orbitals brings, so the crystal may be unstable against one.", "The values with spin–orbit coupling rest on a further run, with no atom moved. All the others leave it out.", "The hull is built from a list of measured and predicted phases of these elements, in the same method. Most of those were relaxed by a learned potential and then loosely by DFT, which in a few left the potential's cell as it was.", "In our tests the cohesive energies of 22 transition metals missed by 0.4 eV per atom on average, and a compound carries its elements' errors in proportion.", "The states at the Fermi level are averaged over about 0.1 eV.", "The formation energy is relative to hcp Hf, ferromagnetic fcc Ni and fcc Cu.", "Our list of phases has no other structure of this formula, so none was compared."], "structure": {"cell": {"a": 3.982, "b": 5.076, "c": 7.448}, "sites": [["Hf", "4i", 0, 0, 0.2978], ["Ni", "4g", 0, 0.2693, 0], ["Cu", "2b", 0, 0.5, 0.5]], "relaxed_in": "r²SCAN", "before_relaxation": {"source": "a calculated one from the Alexandria database", "space_group": "Immm", "cell": {"a": 4.032, "b": 5.109, "c": 7.471}, "sites": [["Hf", "4i", 0, 0, 0.2983], ["Ni", "4g", 0, 0.2694, 0], ["Cu", "2b", 0, 0.5, 0.5]]}}, "values": {"formation_energy_eV_per_atom": -0.371, "energy_above_hull_meV_per_atom": 54, "cohesive_energy_eV_per_atom": 5.56, "band_gap_eV": 0.0, "states_at_fermi_level_per_eV_per_atom": 0.67, "unenhanced_sommerfeld_coefficient_mJ_per_K2_per_mol_of_atoms": 1.59, "density_g_per_cm3": 11.87, "volume_Å3_per_atom": 15.05, "magnetic_order": "none", "formation_energy_with_spin_orbit_eV_per_atom": -0.375, "band_gap_with_spin_orbit_eV": 0.0, "states_at_fermi_level_with_spin_orbit_per_eV_per_atom": 0.67, "dimensions_of_bonding": 3, "is_polar": false, "nearest_neighbours_Å": {"Ni–Ni": 2.34, "Ni–Cu": 2.41, "Hf–Ni": 2.61}, "neighbours": {"Hf": "6 Ni (2 at 2.61 and 4 at 2.76 Å), 4 Cu (2 at 2.95 and 2 at 2.98 Å) and 5 Hf (1 at 3.01 and 4 at 3.30 Å)", "Ni": "2 Ni at 2.34 and 2.73 Å, 2 Cu at 2.41 Å and 6 Hf (2 at 2.61 and 4 at 2.76 Å)", "Cu": "4 Ni at 2.41 Å and 8 Hf (4 at 2.95 and 4 at 2.98 Å) [distorted icosahedron]"}, "shortest_distances_of_other_pairs_Å": {"Cu–Cu": 3.98}, "lowest_mixture_of_other_formulas": [{"formula": "HfNiCu", "space_group": "Cmcm", "share_of_atoms": 0.6, "formation_energy_eV_per_atom": -0.376, "structure_is_by_analogy": true}, {"formula": "HfNi", "space_group": "Cmcm", "share_of_atoms": 0.4, "formation_energy_eV_per_atom": -0.5, "structure_is_from": "the Materials Project"}], "energy_above_that_mixture_meV_per_atom": 54}, "notes_on_the_results": {"notes": ["No lower state came from starting with parallel or opposed spins."]}, "run_times": {"relaxation_and_ground_state": ["The learned potential PET-OMat, first guess at the structure, which DFT may not use (5 atoms): 10 s on 4 vCPUs (AMD EPYC).", "r²SCAN single point, 9 runs: from 10 s (5 atoms, 576 k-points, light settings) to 48 s (10 atoms, 288 k-points, spin-polarised, light settings) on 4 vCPUs, summing to 3.3 min.", "r²SCAN single point, 2 runs (10 atoms, 288 k-points, spin-polarised, light settings): 11 to 17 s each on 16 vCPUs (AMD EPYC).", "r²SCAN relaxation (5 atoms, 576 k-points, 6 steps): 19 s on 4 vCPUs (AMD EPYC).", "r²SCAN relaxation (5 atoms, 1,200 k-points, 5 steps): 10 s on 16 vCPUs (Intel Xeon).", "r²SCAN single point with band energies (5 atoms, 576 k-points, bands at 514 k-points): 28 s on 4 vCPUs (AMD EPYC).", "r²SCAN single point with density of states (5 atoms, 288 k-points, 2,304-point k-mesh for the density of states): 21 s on 4 vCPUs (AMD EPYC).", "r²SCAN+SOC single point with density of states (5 atoms, 288 k-points, 2,304-point k-mesh for the density of states): 18 s on 16 vCPUs (AMD EPYC).", "Together these used 33 vCPU-minutes."]}}